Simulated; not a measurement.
{"formula": "CaPd5Ga2", "space_group": "Immm", "property": "plasma frequency and Fermi velocity", "method": {"name": "r²SCAN", "program": "The DFT code and BoltzTraP2 26.3.1", "known_error": "In our tests on 28 metals, its plasma frequencies missed the measured ones by 13% in the median and were mostly too high, most of all in the magnets Fe and FeSn, at 1.7 and 2.6 times the measured."}, "notes": ["BoltzTraP2 interpolated the bands from 268 irreducible k-points. The sums over the Fermi surface are at 300 K, without spin–orbit coupling. The plasma frequency is Drude's, unscreened. All electrons are taken to have one mean free path λ, which isn't calculated. Correlations that make electrons heavier are left out."], "values": {"plasma_frequency_eV": 4.56, "rms_fermi_velocity_1e5_m_per_s": 7.2, "resistivity_times_mean_free_path_1e-16_ohm_m2": 17.7, "lowest_plasma_frequency_eV": 3.55, "highest_plasma_frequency_eV": 5.53, "resistivity_times_mean_free_path_along_best_axis_1e-16_ohm_m2": 12.7, "resistivity_times_mean_free_path_along_worst_axis_1e-16_ohm_m2": 26.4}, "structure": {"cell": {"a": 3.888, "b": 7.051, "c": 10.088}, "sites": [["Ca", "2a", 0, 0, 0], ["Pd", "2d", 0.5, 0, 0.5], ["Pd", "8l", 0, 0.1975, 0.357], ["Ga", "4j", 0.5, 0, 0.2587]], "relaxed_in": "r²SCAN", "starting_structure": "a calculated one from the Alexandria database"}, "ground_state": {"method": "r²SCAN", "program": "dft", "energy_above_hull_meV_per_atom": 50, "magnetic_order": "none"}, "notes_on_the_results": {"notes": ["The plasma frequency is 5.53 eV along b, 4.38 along a and 3.55 along c, with a root mean square of 4.56. On their own k-mesh, these sums have 0.27 states per eV and atom at the Fermi level.", "The resistivity times λ is 12.7 × 10⁻¹⁶ Ω m² along b, 18.9 along a and 26.4 along c, with a harmonic mean of 17.7."]}, "run_times": {"this_property": ["r²SCAN single point with band energies (8 atoms, 320 k-points, bands at 98 k-points): 23 s on 4 vCPUs (AMD EPYC).", "r²SCAN single point with band energies, 2 runs (8 atoms, 320 k-points): 12 s (bands at 268 k-points) and 13 s (bands at 320 k-points) on 16 vCPUs (AMD EPYC).", "BoltzTraP2, band interpolation and Boltzmann transport, 2 runs (8 atoms, 3 bands): 5 s (98 irreducible k-points) and 6 s (268 irreducible k-points) on 4 vCPUs (AMD EPYC).", "Together these used 8.9 vCPU-minutes."]}}